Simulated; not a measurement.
{"formula": "Ba(BF4)2", "space_group": "C2/m", "property": "refractive index and optical absorption", "method": {"name": "r²SCAN by independent particles, moved to HSE06's gap, without excitons, local fields, phonons or spin–orbit coupling", "program": "dft", "known_error": "In our tests on 54 crystals with direct gaps over 1.2 eV, it missed the refractive index measured below the gap by 3% on average, while Abbe numbers were about a quarter too high, and absorption near the edge was often only half the measured."}, "notes": ["The onsets rest on HSE06's gap, which is too narrow in such halides, and leave out excitons, which lower a real edge and so take back part of that error. In our tests on five, that gap lay from 1.5 eV under the measured edge of absorption to 0.3 above it.", "The remaining notes are on the crystal's structure and ground state.", "The gap of a halide in r²SCAN is typically 25 to 35% too narrow, by our tests."], "values": {"refractive_index_at_long_wavelengths": 1.41, "electronic_permittivity": 1.99, "refractive_index_at_589_nm": 1.41, "birefringence_at_long_wavelengths": 0.006, "birefringence_at_589_nm": 0.006, "abbe_number": 140, "onset_of_direct_absorption_at_1_per_μm_eV": 10.96, "onset_above_band_gap_eV": 0.34, "onset_of_direct_absorption_at_10_per_μm_eV": 11.48, "direct_absorption_at_589_nm_per_μm": 0, "efficiency_of_an_ideal_solar_cell_0.5_μm_thick_by_direct_absorption_percent": 0.0}, "structure": {"cell": {"a": 12.536, "b": 5.024, "c": 4.749, "beta": 112.01}, "sites": [["Ba", "2a", 0, 0, 0], ["B", "4i", 0.348, 0, 0.2876], ["F", "4i", 0.2292, 0, 0.1423], ["F", "4i", 0.4003, 0, 0.0691], ["F", "8j", 0.1153, 0.2711, 0.5342]], "relaxed_in": "r²SCAN", "starting_structure": "a measured one from the Crystallography Open Database"}, "ground_state": {"method": "r²SCAN", "program": "dft", "energy_above_hull_meV_per_atom": 0, "magnetic_order": "none"}, "notes_on_the_results": {"notes": ["Every transition is moved up by 1.46 eV, which makes the least direct gap 10.64 eV, as in HSE06. That is also its band gap, to within 0.02 eV.", "The transition across r²SCAN's least direct gap, at Γ, is forbidden or nearly so: its Kane energy 2|p|²/m is under 0.01 eV. The first transition at that point whose mean Kane energy is 1 eV or more lies 0.54 eV higher.", "Direct absorption that is under 1 per μm, but can still matter in a thick piece, begins at the least direct gap of 10.64 eV.", "Some polarisation reaches 1 per μm at 10.93 eV, and at 11.14 eV all of them do, a spread of 0.20 eV.", "Up to 18 eV, the mean ε₂, smoothed, has peaks of 1.8 at 12.8 eV and 2.1 at 16.6 eV."]}, "run_times": {"this_property": ["HSE06 single point with band energies (11 atoms, 32 k-points, bands at 1 k-point): 55 s on 16 vCPUs (Intel Xeon).", "r²SCAN single point with independent-particle optics, 2 runs (11 atoms, 120 k-points): 6 s (1 k-point for the optics, 33 empty bands) and 7.2 min (45 empty bands) on 4 vCPUs.", "Together these used 44 vCPU-minutes."]}}